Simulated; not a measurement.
{"formula": "SmTe2", "space_group": "P4/nmm", "property": "optical response and colour of a metal", "method": {"name": "r²SCAN+rVV10", "program": "our DFT code", "known_error": "In our tests on 21 metals, its reflectance near 633 nm missed the measured one by 4 percentage points in the median, but by 19 to 28 in copper, TiN and AuAl₂, and in an earlier test by 38 in VN."}, "notes": ["The spectrum is that of independent particles, without local fields or spin–orbit coupling. The free electrons' damping isn't calculated, but taken as 0.1 eV. The transitions between bands are smeared by 0.1 eV, and their lifetimes, which would smooth peaks and dips, are left out.", "A reflectance is a flat surface's at normal incidence, and the colour is that of its mirror reflection in daylight. They and ε are means over polarisations. The film is free-standing and has that mean ε, and the sunlight is AM1.5G. The sphere is far smaller than the wavelength, and a value for a range is a mean over photon energy. The dip is the lowest clear local minimum from 390 to 750 nm, and its place is only rough.", "The 4f electrons of Sm are held in the core, so every transition from or to them is missing.", "The lowest plasmon is taken as the first energy at which ε₁ rises through zero with an ε₂ under 2, or under 5 if that zero is sharp. The strongest peak of energy loss can lie far higher. Over 8 eV ε₁ often grazes zero, so the plasmon can be many eV wide, and another zero could have counted. Its energy hasn't been tested against measurement.", "The remaining notes are on the crystal's structure and ground state.", "Sm is calculated as trivalent, with its 4f electrons held in the core, so their moment and levels are left out. Its PAW file is pslibrary's, regenerated with an added f projector that was set by agreement with VASP.", "The ground state's values with spin–orbit coupling are our DFT code's without it, plus the changes that VASP finds in r²SCAN, since our DFT code can't add it with our PAW files that hold 4f electrons in the core."], "structure": {"origin_choice": 2, "cell": {"a": 4.466, "c": 8.971}, "sites": [["Sm", "2c", 0.25, 0.25, 0.2708], ["Te", "2a", 0.75, 0.25, 0], ["Te", "2c", 0.25, 0.25, 0.6299]], "relaxed_in": "r²SCAN+rVV10", "starting_structure": "a calculated one from the Materials Project"}, "values": {"unscreened_plasma_energy_of_free_electrons_eV": 4.91, "least_unscreened_plasma_energy_over_polarisations_eV": 0.44, "polarisation_of_plasmon_and_onset": "across c", "lowest_plasmon_eV": 15.86, "interband_onset_eV": null, "reflectance_percent": {"450 nm": 37, "550 nm": 26, "633 nm": 28, "650 nm": 29}, "permittivity_at_633_nm": {"ε1": 5.4, "ε2": 4.1}, "dip_in_reflectance": {"wavelength_nm": 570, "reflectance_percent": 25}, "interband_ε2": {"0.5 eV": 4.4, "0.75 eV": 1.5, "1 eV": 1.4, "1.25 eV": 2.1, "1.5 eV": 3.2, "2 eV": 3.7, "3 eV": 9.7, "5 eV": 12}, "colour_CIELAB": {"L*": 59, "a*": 6, "b*": -13, "C*": 14}, "sunlight_absorbed_by_an_opaque_piece_percent": 53, "daylight_through_a_10_nm_film_percent": 60, "width_of_hyperbolic_range_eV": 1.2, "absorption_of_a_small_sphere_in_water_um2_per_um3": {"400 to 700 nm": 11, "700 to 1350 nm": 12}, "mean_interband_ε2_from_800_to_2500_nm": 2.1}, "ground_state": {"method": "r²SCAN+rVV10", "program": "our DFT code", "energy_above_hull_meV_per_atom": 16, "magnetic_order_without_4f_moments": "none"}, "notes_on_the_results": {"notes": ["The free electrons' plasma energy is 4.91 eV (6.0 across c and 0.4 along c). The plasmon is given for light polarised across c, where the crystal conducts best. That polarisation's ε₁ first rises through zero at 1.84 eV, but with an ε₂ of 4.7 that is too damped to count as a plasmon. With such a loss a zero counts only if its width is under a fifth of its energy, and this one's width is 0.96 eV. The lowest zero that is sharp, or has little loss, is the plasmon at 15.86 eV. By axis, the lowest plasmons are: none under 8 eV (a zero at 1.84 eV is too damped) across c and 7.97 eV (a zero at 5.08 eV is too damped) along c.", "Up to 8 eV, the mean ε₂ of the transitions between bands has a local peak of 15 at 4.4 eV. For light polarised across c, the ε₂ of the transitions between bands is already over 1 at 0.3 eV, the lowest energy that is looked at, so no onset is given. A clear window, in which it stays under 1 just above the plasmon, is looked for only where the plasmon lies under 5 eV.", "At 633 nm, depending on the polarisation, it reflects 25% across c and 34% along c, a contrast of 10 points by the unrounded values.", "Between 0.5 and 5 eV, a small sphere of it in water absorbs with its most prominent peak at 1.64 eV, where its cross-section for each volume is 25 μm² per μm³ and ε is −2.7 + 4.7i for the polarisation that absorbs most. By 5 eV that cross-section has risen further, to 43. The sphere's plasmon needs ε₁ near −3.5 and a small ε₂.", "From 0.3 eV, the lowest energy that is looked at, to 1.50 eV the crystal is hyperbolic: ε₁ is negative for one polarisation and positive for another, and in both larger in size than ε₂. The loss matters least at 0.82 eV, where ε is −44 + 8.4i across c and 12 + 0.29i along c. Its upper end is set by the negative ε₁, and just beyond it ε is −4.9 + 4.9i across c."]}, "run_times": {"this_property": ["Our DFT code, r²SCAN+rVV10 single point with independent-particle optics (6 atoms, 384 k-points, 59 empty bands): 14 min on 4 vCPUs (AMD EPYC)."]}}